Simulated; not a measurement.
{"formula": "Ca2Au4Al3Ge", "space_group": "P-4m2", "property": "Bader charges", "method": {"name": "r²SCAN, with Bader's analysis of the density", "program": "our DFT code", "known_error": "In our tests on over 100 crystals, our DFT code's and VASP's mean charges of an element differed by 0.01 e in the median, and by about 0.3 e at most, in perchlorates, where our DFT code's match a calculation with all the electrons."}, "notes": ["Sites are numbered by element in the order of the structure's list, and are given only where an element's atoms differ by 0.05 e or more.", "A Bader charge is not an oxidation state: in a salt it's usually smaller, and in an alloy it also counts how the atoms share the space.", "Our own script averages the atoms' charges, and gives any maximum of the density on a bond between two like atoms of a non-metal or metalloid to those atoms.", "Electrons between the atoms, as in an electride, count as an atom's unless the density has a maximum there.", "The values leave out spin–orbit coupling."], "structure": {"cell": {"a": 4.358, "c": 10.621}, "sites": [["Ca", "2g", 0, 0.5, 0.2499], ["Au", "1a", 0, 0, 0], ["Au", "1b", 0.5, 0.5, 0], ["Au", "2g", 0, 0.5, 0.6379], ["Al", "1c", 0.5, 0.5, 0.5], ["Al", "2g", 0, 0.5, 0.8731], ["Ge", "1d", 0, 0, 0.5]], "relaxed_in": "r²SCAN", "starting_structure": "a calculated one from the Alexandria database"}, "values": {"mean_charges_e": {"Ca": 1.45, "Au": -1.96, "Al": 1.66, "Ge": 0.0}, "charges_of_unlike_sites_e": {"Au1": -1.8, "Au2": -1.78, "Au3": -2.14, "Al1": 1.56, "Al2": 1.7}, "mean_basin_volumes_Å3": {"Ca": 14.3, "Au": 31.4, "Al": 9.2, "Ge": 19.6}}, "ground_state": {"method": "r²SCAN", "program": "our DFT code", "energy_above_hull_meV_per_atom": 61, "magnetic_order": "none"}, "run_times": {"this_property": ["Our DFT code, r²SCAN single point with Bader charges (10 atoms, 432 k-points): 45 s on 4 vCPUs (AMD EPYC)."]}}